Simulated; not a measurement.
{"formula": "Y3O4Br", "space_group": "Cmcm", "property": "spin–orbit splittings at the band edges", "method": {"name": "r²SCAN with spin–orbit coupling", "program": "dft", "known_error": "In our tests on 11 semiconductors with no atom heavier than tellurium, r²SCAN's split-off energies were typically 5% under the measured ones (in Carrier and Wei, arXiv:cond-mat/0403409), while its gaps are usually too narrow, and its spin splittings have had only one test against measurement (Sakano et al., arXiv:1205.3005)."}, "notes": ["The bands, and so the gap, were made self-consistent with spin–orbit coupling, with no atom moved.", "The crystal has an inversion, which with time reversal keeps every level twofold, so no band's spins are split.", "The remaining notes are on the crystal's structure and ground state.", "The gap in r²SCAN is typically 20 to 30% too narrow, by our tests."], "values": {"r²SCAN_gap_without_the_coupling_eV": 4.97, "r²SCAN_gap_with_the_coupling_eV": 4.97, "valence_top_at": "Γ", "conduction_bottom_at": "Γ", "valence_spin_splitting_meV": 0, "valence_spin_splitting_coefficient_α_eV_Å": 0, "conduction_spin_splitting_meV": 0, "conduction_spin_splitting_coefficient_α_eV_Å": 0}, "structure": {"cell": {"a": 4.064, "b": 11.721, "c": 11.616}, "sites": [["Y", "4c", 0, 0.3819, 0.25], ["Y", "8f", 0, 0.3141, 0.603], ["O", "4c", 0, 0.5666, 0.25], ["O", "4c", 0, 0.809, 0.25], ["O", "8f", 0, 0.27, 0.0896], ["Br", "4a", 0, 0, 0]], "relaxed_in": "r²SCAN", "starting_structure": "a calculated one from the Materials Project"}, "ground_state": {"method": "r²SCAN", "program": "dft", "energy_above_hull_meV_per_atom": 0, "magnetic_order": "none"}, "notes_on_the_results": {"notes": ["Without the coupling, neither edge is a threefold level that lies clear of the other bands, so no split-off energy is given."]}, "run_times": {"this_property": ["r²SCAN+SOC single point with band energies (16 atoms, 40 k-points, with a search for the band edges over many further k-points): 17 s on 16 vCPUs (AMD EPYC)."]}}